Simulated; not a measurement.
{"material": "amorphous Mg₂Nd₂O₅ on GaAs", "family": "amorphous insulators on silicon, germanium and other cubic channels", "design": {"channel": "GaAs", "host": "Mg", "guest": "Nd", "share": 0.5, "nitrogen": 0}, "what": "one cell of amorphous Mg₂Nd₂O₅", "formula": "Mg24Nd24O60", "method": "Quenched from the melt with the learned potential PET-MAD, which also gave the vibrations, and relaxed with its cell in r²SCAN (our DFT code). The gap with vibrations is from one snapshot, so its difference from the gap at rest is noisy. A gap is at Γ. It passes over one filled level for every 20 anions, and up to as many empty ones that are spread over fewer than ten atoms. The optical permittivity is from r²SCAN in VASP.", "check_against_measurements": {"summary": "This method failed its check, against internal photoemission from one group on 12 channels and photoemission from seven groups on silicon. Between channels, a change in the insulator's conduction edge over the channel's valence edge was 0.68 eV off (root mean square), where 0.5 was allowed and predicting no change gives 0.70. A change of insulator was 0.69 eV off for electrons, against 0.64, and 0.87 for holes, against 0.92. Without silica, both were about twice as far off as predicting no change. Against internal photoemission, the conduction edges of insulators other than silica lay 0.5 eV too low on silicon, on average, and 0.5 eV too high on germanium. Barriers for holes were 0.7 eV too high on average, and Al₂O₃'s and HfO₂'s on silicon 0.9 to 2.3 eV too high. Nine of the alloy channels weren't compared, SiGe among them. The channel's gap, which the barrier for electrons subtracts, is unchecked, as are the density, the permittivity and the bonds.", "properties": {}}, "known_limit": "Where our DFT code holds a lanthanide's 4f shell in the core, it uses pslibrary's PAW files with an added f projector. That projector was set by agreement with VASP, so a repeat in VASP isn't wholly independent.", "caveats": ["The learned potential treated Nd as La. DFT has Nd with its 4f shell in the core, so the edges leave out any 4f levels.", "By our own rule, a cell is partly crystallised if its cations' strongest Bragg peak is over half a perfect crystal's. Glassy ones have 0.15 to 0.4 of it, and some lie between.", "The hybrid's gaps of these glasses can miss those of real films by about 2 eV either way. Silica's is 9.9 eV against a measured 8.9 (Afanas'ev and Stesmans, 2000)."], "quench_ps": 13.8, "partly_crystallised": false, "density_g_cm3": 5.389, "optical_permittivity_zz": 3.728, "gap_ev": {"r2scan": 4.062, "hse06": 4.988, "dielectric_dependent_pbe0": 5.88, "dielectric_dependent_pbe0_with_vibrations": 5.614}, "cations": {"Mg": {"anions_around": 4.375, "median_bond_angstrom": 1.991}, "Nd": {"anions_around": 6.833, "median_bond_angstrom": 2.44}}, "largest_force_left_ev_angstrom": 0.04, "structure_from_learned_potential": {"lattice_angstrom": [[11.792, 0.0, 0.0], [0.0, 11.792, 0.0], [0.0, 0.0, 11.792]], "sites_fractional": [["O", 0.5367, 0.8487, 0.8118], ["O", 0.4336, 0.8331, 0.0361], ["Mg", 0.3485, 0.1923, 0.9426], ["O", 0.7649, 0.9926, 0.6675], ["O", 0.9216, 0.8771, 0.1866], ["Nd", 0.257, 0.4873, 0.986], ["O", 0.3713, 0.3446, 0.8982], ["Nd", 0.3513, 0.7075, 0.1784], ["O", 0.7008, 0.7572, 0.9869], ["Mg", 0.1012, 0.2562, 0.8992], ["O", 0.0329, 0.1615, 0.1839], ["Nd", 0.0702, 0.7561, 0.8655], ["O", 0.6322, 0.1575, 0.5675], ["Nd", 0.4121, 0.2354, 0.2743], ["O", 0.0393, 0.603, 0.7403], ["Nd", 0.9947, 0.3683, 0.5919], ["O", 0.7333, 0.9726, 0.3648], ["Nd", 0.0435, 0.4281, 0.2436], ["Nd", 0.5554, 0.0336, 0.7296], ["O", 0.6402, 0.2554, 0.8569], ["O", 0.9758, 0.6297, 0.0064], ["O", 0.5578, 0.3497, 0.1145], ["Nd", 0.7112, 0.5116, 0.6202], ["Mg", 0.8686, 0.8821, 0.7254], ["Nd", 0.7124, 0.3478, 0.2627], ["Mg", 0.7054, 0.78, 0.546], ["O", 0.1214, 0.3486, 0.0439], ["Nd", 0.6084, 0.1629, 0.0354], ["Nd", 0.8033, 0.1796, 0.7706], ["O", 0.9218, 0.6008, 0.2589], ["Mg", 0.748, 0.0929, 0.2581], ["Mg", 0.4188, 0.8207, 0.5331], ["Nd", 0.9303, 0.4574, 0.8804], ["Mg", 0.2113, 0.3012, 0.4482], ["Mg", 0.3496, 0.1089, 0.523], ["O", 0.3043, 0.9417, 0.5689], ["O", 0.8371, 0.3953, 0.7229], ["O", 0.0345, 0.8615, 0.6748], ["O", 0.2054, 0.1303, 0.8779], ["Mg", 0.7637, 0.2365, 0.4987], ["O", 0.6666, 0.541, 0.2378], ["O", 0.5731, 0.8922, 0.5264], ["Nd", 0.0596, 0.719, 0.1765], ["Mg", 0.5673, 0.6271, 0.3454], ["O", 0.4282, 0.5502, 0.2946], ["O", 0.7943, 0.1281, 0.1035], ["O", 0.1748, 0.9006, 0.1807], ["Mg", 0.5393, 0.297, 0.5428], ["Mg", 0.9825, 0.1676, 0.3674], ["O", 0.1864, 0.5747, 0.2205], ["Mg", 0.4385, 0.5571, 0.678], ["O", 0.1216, 0.3759, 0.7848], ["O", 0.2219, 0.695, 0.0066], ["Mg", 0.174, 0.5176, 0.7118], ["O", 0.8237, 0.2073, 0.3485], ["O", 0.3955, 0.1329, 0.6853], ["O", 0.3887, 0.2725, 0.474], ["O", 0.3697, 0.056, 0.3602], ["Nd", 0.3156, 0.3058, 0.6973], ["Mg", 0.5497, 0.935, 0.9545], ["O", 0.6848, 0.0283, 0.8952], ["Nd", 0.5637, 0.4306, 0.889], ["O", 0.4508, 0.0636, 0.9337], ["O", 0.7779, 0.7369, 0.6938], ["Nd", 0.8112, 0.9356, 0.0219], ["O", 0.3817, 0.6658, 0.5734], ["Mg", 0.6645, 0.732, 0.8189], ["Mg", 0.5884, 0.79, 0.0979], ["O", 0.203, 0.449, 0.5587], ["Nd", 0.3884, 0.7292, 0.8649], ["Nd", 0.2779, 0.592, 0.4254], ["O", 0.0153, 0.0027, 0.369], ["O", 0.4389, 0.5734, 0.0357], ["Mg", 0.9183, 0.2343, 0.0796], ["O", 0.3161, 0.1569, 0.1039], ["Mg", 0.5157, 0.4993, 0.1618], ["Mg", 0.1779, 0.231, 0.1496], ["O", 0.5941, 0.1562, 0.2542], ["Mg", 0.0366, 0.9982, 0.2038], ["O", 0.3631, 0.7977, 0.3682], ["Mg", 0.8157, 0.6182, 0.3886], ["O", 0.8502, 0.7736, 0.4517], ["O", 0.0437, 0.3171, 0.4081], ["O", 0.8724, 0.3857, 0.1412], ["O", 0.2413, 0.8764, 0.8441], ["Nd", 0.9961, 0.7034, 0.5609], ["O", 0.5486, 0.754, 0.244], ["O", 0.3096, 0.5557, 0.7926], ["Nd", 0.1799, 0.0122, 0.7055], ["O", 0.231, 0.3187, 0.2797], ["O", 0.1953, 0.1795, 0.5712], ["O", 0.7478, 0.5016, 0.9351], ["O", 0.8885, 0.5298, 0.5149], ["Nd", 0.5342, 0.943, 0.3126], ["O", 0.4993, 0.4047, 0.665], ["O", 0.6175, 0.9536, 0.1133], ["Mg", 0.8808, 0.8986, 0.3528], ["O", 0.1291, 0.7305, 0.4128], ["O", 0.9364, 0.2451, 0.9109], ["Mg", 0.6973, 0.0121, 0.5204], ["O", 0.6719, 0.3721, 0.4687], ["O", 0.8938, 0.2077, 0.593], ["O", 0.665, 0.6359, 0.4734], ["Nd", 0.7943, 0.5991, 0.0922], ["O", 0.9326, 0.892, 0.8806], ["Nd", 0.2792, 0.9712, 0.0184], ["Nd", 0.2071, 0.9182, 0.393], ["O", 0.562, 0.606, 0.7774]]}, "structure_after_r2scan": {"lattice_angstrom": [[11.476, -0.118, 0.045], [-0.118, 11.732, -0.24], [0.045, -0.24, 11.462]], "sites_fractional": [["O", 0.5315, 0.8446, 0.785], ["O", 0.4232, 0.8299, 0.0245], ["Mg", 0.3546, 0.174, 0.8694], ["O", 0.7533, 0.967, 0.6322], ["O", 0.9102, 0.8531, 0.1704], ["Nd", 0.2473, 0.4743, 0.9664], ["O", 0.3796, 0.3347, 0.8893], ["Nd", 0.3599, 0.6922, 0.1637], ["O", 0.7022, 0.7863, 0.9762], ["Mg", 0.095, 0.2536, 0.892], ["O", 0.0672, 0.1041, 0.1101], ["Nd", 0.047, 0.7372, 0.865], ["O", 0.6534, 0.1809, 0.6009], ["Nd", 0.4137, 0.2344, 0.2803], ["O", 0.068, 0.6202, 0.7042], ["Nd", 0.0086, 0.4016, 0.6292], ["O", 0.7246, 0.9516, 0.3551], ["Nd", 0.0509, 0.4151, 0.2493], ["Nd", 0.544, 0.0226, 0.6986], ["O", 0.6736, 0.297, 0.911], ["O", 0.9425, 0.6217, 0.0024], ["O", 0.5556, 0.3356, 0.1625], ["Nd", 0.7242, 0.535, 0.6326], ["Mg", 0.8725, 0.8946, 0.7143], ["Nd", 0.7219, 0.3331, 0.2742], ["Mg", 0.697, 0.8094, 0.5469], ["O", 0.1185, 0.3405, 0.0485], ["Nd", 0.5881, 0.165, 0.0423], ["Nd", 0.7874, 0.1911, 0.7786], ["O", 0.936, 0.5865, 0.2522], ["Mg", 0.7484, 0.0821, 0.2646], ["Mg", 0.4155, 0.813, 0.5346], ["Nd", 0.8524, 0.4278, 0.9558], ["Mg", 0.1981, 0.2939, 0.4463], ["Mg", 0.338, 0.1104, 0.5244], ["O", 0.3079, 0.9411, 0.5757], ["O", 0.8276, 0.4157, 0.7489], ["O", 0.0258, 0.8843, 0.6388], ["O", 0.1941, 0.1195, 0.8793], ["Mg", 0.791, 0.2697, 0.5257], ["O", 0.6924, 0.5392, 0.2806], ["O", 0.5522, 0.9179, 0.5171], ["Nd", 0.0703, 0.7021, 0.1672], ["Mg", 0.5713, 0.6367, 0.3597], ["O", 0.4372, 0.5514, 0.2941], ["O", 0.7902, 0.1302, 0.1131], ["O", 0.181, 0.8809, 0.1802], ["Mg", 0.5531, 0.3048, 0.5446], ["Mg", 0.9942, 0.1507, 0.4614], ["O", 0.1984, 0.5639, 0.2127], ["Mg", 0.4778, 0.5884, 0.6487], ["O", 0.143, 0.3759, 0.7878], ["O", 0.2035, 0.6746, 0.9916], ["Mg", 0.223, 0.5759, 0.6716], ["O", 0.8197, 0.1705, 0.3937], ["O", 0.3808, 0.1505, 0.6943], ["O", 0.3894, 0.273, 0.4853], ["O", 0.3618, 0.0507, 0.3576], ["Nd", 0.3273, 0.3433, 0.6864], ["Mg", 0.5537, 0.9365, 0.9317], ["O", 0.6871, 0.0403, 0.8742], ["Nd", 0.5468, 0.4513, 0.8867], ["O", 0.4506, 0.0548, 0.9088], ["O", 0.7959, 0.7369, 0.6876], ["Nd", 0.8137, 0.9533, 0.0121], ["O", 0.3407, 0.6754, 0.5989], ["Mg", 0.6726, 0.7486, 0.8104], ["Mg", 0.5792, 0.8087, 0.0849], ["O", 0.2136, 0.452, 0.5473], ["Nd", 0.3692, 0.7363, 0.8506], ["Nd", 0.2787, 0.5923, 0.4078], ["O", 0.0093, 0.9884, 0.3679], ["O", 0.4336, 0.5535, 0.0358], ["Mg", 0.937, 0.2068, 0.0789], ["O", 0.3464, 0.1514, 0.1022], ["Mg", 0.5482, 0.5008, 0.1595], ["Mg", 0.1933, 0.2181, 0.13], ["O", 0.5947, 0.1474, 0.2831], ["Mg", 0.0372, 0.9757, 0.2001], ["O", 0.3705, 0.7855, 0.3634], ["Mg", 0.8267, 0.5843, 0.3801], ["O", 0.8237, 0.7474, 0.4315], ["O", 0.0277, 0.3243, 0.4277], ["O", 0.8846, 0.3535, 0.1515], ["O", 0.2207, 0.8642, 0.8428], ["Nd", 0.9898, 0.714, 0.5452], ["O", 0.5759, 0.7378, 0.2238], ["O", 0.3372, 0.5449, 0.7879], ["Nd", 0.1701, 0.0042, 0.7067], ["O", 0.2216, 0.3029, 0.2781], ["O", 0.1669, 0.145, 0.5298], ["O", 0.6881, 0.5183, 0.0314], ["O", 0.8958, 0.5312, 0.5232], ["Nd", 0.5254, 0.9418, 0.3143], ["O", 0.5164, 0.4232, 0.6621], ["O", 0.6064, 0.9698, 0.1026], ["Mg", 0.8717, 0.8789, 0.3438], ["O", 0.1256, 0.7264, 0.3964], ["O", 0.9284, 0.2382, 0.9121], ["Mg", 0.7227, 0.0525, 0.4968], ["O", 0.6889, 0.3853, 0.4739], ["O", 0.9188, 0.2177, 0.6192], ["O", 0.5868, 0.6637, 0.5289], ["Nd", 0.7818, 0.6598, 0.1321], ["O", 0.9388, 0.8992, 0.8709], ["Nd", 0.2677, 0.9824, 0.0186], ["Nd", 0.2051, 0.9171, 0.3946], ["O", 0.5876, 0.6102, 0.7818]]}, "run_times": ["r²SCAN and HSE06 on the channel's crystal in our DFT code (8 atoms): 46 s on 16 vCPUs (Intel Xeon).", "melt, quench and vibrations of the glass with PET-MAD, 6 runs (108 atoms): 1,228 to 2,062 s each on 4 vCPUs (AMD EPYC, Intel Xeon).", "r²SCAN relaxation of the glass in our DFT code, 6 runs (108 atoms): 171 to 742 s each on 16 vCPUs (AMD EPYC, Intel Xeon).", "levels of the glass in our DFT code, once with HSE06 and twice with dielectric-dependent PBE0, 6 runs (108 atoms): 230 to 869 s each on 16 vCPUs (AMD EPYC, Intel Xeon).", "melt and quench of the insulator on the channel with PET-MAD, 10 runs (235 atoms): 1,196 to 2,361 s each on 16 vCPUs (AMD EPYC).", "r²SCAN relaxation of the stack in our DFT code, 10 runs (235 atoms): 392 to 679 s each on 16 vCPUs (AMD EPYC, Intel Xeon)."]}